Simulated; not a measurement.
{"material": "amorphous Mg₀.₇Sc₀.₃O₁.₁₅ on monolayer WSe₂", "family": "amorphous insulators on monolayer channels", "design": {"channel": "WSe2", "host": "Mg", "guest": "Sc", "share": 0.3, "nitrogen": 0}, "what": "one periodic stack of amorphous Mg₀.₇Sc₀.₃O₁.₁₅ and monolayer WSe₂, with two interfaces", "formula": "Mg47Sc20W12H8O81Se24", "method": "A stack is periodic, with one perfect trigonal prismatic sheet of 12 formula units between the two faces of a film of the insulator. The film was melted and quenched alone by the learned potential PET-MAD, with every mass set to 25 u, and four hydrogens on each face, which extra anions balance (two H₂O in an oxide). Restraints kept it within 21 Å, the anions apart, and each hydrogen on an anion near its face. That potential, with D3's dispersion, laid the sheet on the film and set the stack's height. Then r²SCAN+rVV10 relaxed its atoms for up to about eight steps at Γ, and r²SCAN at one other k-point lined up the sheet and the film's middle by the potentials at their atoms. The insulator's edges are medians over 6 cells of the glass alone, which PET-MAD quenched and r²SCAN relaxed. They are from PBE0 with 1/ε∞ of exact exchange, in one snapshot of PET-MAD's zero-point and 300 K vibrations. The sheet is cut from the 2H crystal, as r²SCAN+rVV10 relaxes that. Its edges are the free sheet's in HSE06, each moved as spin–orbit coupling moves r²SCAN's. The code is our DFT code, but for the crystal, the spin–orbit shifts and the glass's ε∞, which are VASP's.", "check_against_measurements": {"summary": "This method failed its check, against 20 barriers for holes by photoemission on MoS₂ and WS₂ of one or more layers. A change of insulator was 1.31 eV off (root mean square), where 0.5 was allowed and predicting no change gives 1.28. The values were 1.0 eV off, and the worst, one each of TiO₂ and ZnO, 2.5 eV. Three changes of channel on silica were 0.95 eV off, against 0.57. Six conduction edges by internal photoemission were from 0.4 eV too low to 1.4 eV too high. These figures are from before hydrogen was tethered to the anions in the melt. The channel's gap, which the barrier for electrons subtracts, is unchecked, as are the density, the permittivity and the bonds.", "properties": {}}, "caveats": ["The barriers rest on the dipoles of the film's faces, which the potential and the assumed amount of hydrogen set, and the standard errors leave that out. The potential feels no long-range field, and nothing keeps a film unpolarised. So a stack's barriers are for the film's middle, between faces whose own can differ by 2 eV. An insulator that is grown on a sheet may meet it quite differently, and its screening of the sheet's gap isn't included.", "A stack has a gap if r²SCAN gives it over 0.3 eV at its one k-point. The others are averaged in, and the mean is unsound if they are the majority.", "By our own rule, a cell is partly crystallised if its cations' strongest Bragg peak is over half a perfect crystal's. Glassy ones have 0.15 to 0.4 of it, and some lie between.", "The hybrid's gaps of these glasses can miss those of real films by about 2 eV either way. Silica's is 9.9 eV against a measured 8.9 (Afanas'ev and Stesmans, 2000).", "The quick quench leaves defects in some films, such as molecules of water, or silicon with under four anions."], "this_stack": {"electron_barrier_ev": 2.432, "hole_barrier_ev": 1.614, "r2scan_gap_at_one_k_point_ev": 2.106}, "mean_of_all_stacks": {"electron_barrier_ev": 2.326, "hole_barrier_ev": 1.719, "percent_with_a_gap": 100.0}, "partly_crystallised": false, "strongest_bragg_peak_of_the_cations": 0.283, "closest_pair_across_without_hydrogen": {"atoms": "Se–O", "angstrom": 2.95}, "hydrogens_on_no_anion": 0, "oxygens_with_two_or_more_hydrogens": 0, "quench_ps": 14.7, "structure_from_learned_potential": {"lattice_angstrom": [[11.424, 0.0, 0.0], [-5.712, 9.894, 0.0], [0.0, 0.0, 25.92]], "sites_fractional": [["W", 0.1438, 0.6752, 0.0686], ["Se", 0.8115, 0.3424, 0.0052], ["Se", 0.8112, 0.3432, 0.1335], ["W", 0.3102, 0.0083, 0.07], ["Se", 0.9774, 0.6772, 0.005], ["Se", 0.9783, 0.6754, 0.133], ["W", 0.1434, 0.1768, 0.0711], ["Se", 0.8122, 0.8442, 0.0055], ["Se", 0.8103, 0.8433, 0.1336], ["W", 0.3102, 0.5098, 0.0697], ["Se", 0.9787, 0.1764, 0.0059], ["Se", 0.9766, 0.1771, 0.1348], ["W", 0.4771, 0.8437, 0.0691], ["Se", 0.1444, 0.5084, 0.0047], ["Se", 0.1441, 0.51, 0.1336], ["W", 0.4778, 0.3432, 0.0698], ["Se", 0.1443, 0.0108, 0.0073], ["Se", 0.1441, 0.0088, 0.1347], ["W", 0.6447, 0.677, 0.0691], ["Se", 0.3102, 0.3422, 0.0068], ["Se", 0.3118, 0.3444, 0.1343], ["W", 0.8116, 0.0109, 0.07], ["Se", 0.4773, 0.6759, 0.0052], ["Se", 0.4773, 0.678, 0.1326], ["W", 0.6447, 0.1767, 0.0694], ["Se", 0.3106, 0.8434, 0.0048], ["Se", 0.309, 0.8401, 0.1329], ["W", 0.8118, 0.5094, 0.069], ["Se", 0.4768, 0.1758, 0.0055], ["Se", 0.4771, 0.1758, 0.1332], ["W", 0.9774, 0.843, 0.0701], ["Se", 0.6441, 0.5092, 0.0052], ["Se", 0.6459, 0.5103, 0.1324], ["W", 0.9781, 0.3431, 0.0696], ["Se", 0.6452, 0.0102, 0.0055], ["Se", 0.6432, 0.0102, 0.1335], ["O", 0.8165, 0.4157, 0.8721], ["O", 0.6285, 0.448, 0.6742], ["Mg", 0.7559, 0.8494, 0.5673], ["Mg", 0.4753, 0.253, 0.3377], ["Sc", 0.4591, 0.097, 0.7848], ["O", 0.6326, 0.8572, 0.2365], ["Mg", 0.4494, 0.8262, 0.5193], ["Mg", 0.4491, 0.3066, 0.6474], ["Mg", 0.4125, 0.4294, 0.822], ["Mg", 0.8224, 0.3562, 0.5248], ["Mg", 0.8538, 0.2864, 0.7213], ["O", 0.592, 0.3916, 0.4475], ["O", 0.3875, 0.5412, 0.325], ["Mg", 0.4607, 0.5852, 0.5883], ["O", 0.4116, 0.8091, 0.3148], ["O", 0.7546, 0.3718, 0.768], ["O", 0.4261, 0.2075, 0.7129], ["O", 0.1598, 0.3616, 0.2782], ["O", 0.2633, 0.9628, 0.7811], ["Sc", 0.3262, 0.6884, 0.3911], ["Sc", 0.9576, 0.1174, 0.7697], ["Mg", 0.5991, 0.4612, 0.516], ["O", 0.6095, 0.0894, 0.8196], ["Mg", 0.9905, 0.49, 0.421], ["O", 0.181, 0.0491, 0.5776], ["O", 0.1251, 0.6391, 0.2611], ["O", 0.8575, 0.9194, 0.419], ["Mg", 0.1129, 0.4404, 0.7835], ["Sc", 0.9123, 0.784, 0.4422], ["Mg", 0.2165, 0.8127, 0.4751], ["O", 0.1178, 0.9167, 0.4526], ["O", 0.7681, 0.2483, 0.6513], ["Mg", 0.2212, 0.3866, 0.3607], ["O", 0.3591, 0.4351, 0.4186], ["O", 0.534, 0.5921, 0.5168], ["O", 0.1195, 0.7324, 0.7177], ["O", 0.6856, 0.0043, 0.334], ["Mg", 0.0674, 0.9835, 0.5159], ["O", 0.3502, 0.9181, 0.6371], ["O", 0.4076, 0.2829, 0.5218], ["O", 0.0027, 0.4551, 0.4937], ["O", 0.0792, 0.2333, 0.6082], ["Mg", 0.4146, 0.6327, 0.7416], ["O", 0.7096, 0.6526, 0.424], ["O", 0.7874, 0.352, 0.403], ["O", 0.0953, 0.4904, 0.613], ["O", 0.6028, 0.4522, 0.3405], ["Mg", 0.3606, 0.5367, 0.4804], ["O", 0.8684, 0.9836, 0.6208], ["O", 0.1177, 0.2023, 0.7089], ["Mg", 0.011, 0.1032, 0.4209], ["Mg", 0.4107, 0.7834, 0.6369], ["O", 0.1164, 0.1809, 0.3582], ["Sc", 0.7934, 0.85, 0.2594], ["Mg", 0.2774, 0.9151, 0.7045], ["O", 0.5393, 0.1271, 0.3149], ["O", 0.6509, 0.8927, 0.513], ["Sc", 0.226, 0.126, 0.7407], ["O", 0.1445, 0.5173, 0.3738], ["Mg", 0.23, 0.8992, 0.5817], ["O", 0.3475, 0.2278, 0.2798], ["O", 0.9014, 0.1911, 0.434], ["Sc", 0.5, 0.9815, 0.366], ["Sc", 0.5894, 0.3852, 0.7484], ["Sc", 0.1641, 0.5706, 0.5455], ["Mg", 0.9898, 0.7837, 0.6909], ["O", 0.2157, 0.4193, 0.5251], ["O", 0.0726, 0.586, 0.8172], ["O", 0.6384, 0.1996, 0.5073], ["O", 0.4049, 0.1566, 0.404], ["Mg", 0.0755, 0.4667, 0.2995], ["O", 0.135, 0.975, 0.6885], ["Sc", 0.7346, 0.0849, 0.486], ["O", 0.9685, 0.0159, 0.2714], ["Mg", 0.708, 0.8674, 0.3711], ["Mg", 0.1177, 0.5909, 0.6773], ["Mg", 0.8774, 0.1684, 0.6119], ["Sc", 0.1717, 0.3886, 0.6578], ["Sc", 0.559, 0.0787, 0.6557], ["Mg", 0.6463, 0.7475, 0.4696], ["Mg", 0.2569, 0.1541, 0.8563], ["Mg", 0.0663, 0.0661, 0.6402], ["O", 0.112, 0.73, 0.5427], ["O", 0.6005, 0.9397, 0.634], ["O", 0.0484, 0.4163, 0.7121], ["O", 0.3684, 0.9479, 0.5227], ["O", 0.5285, 0.7409, 0.4087], ["Mg", 0.5761, 0.9774, 0.2666], ["Mg", 0.9905, 0.919, 0.8358], ["O", 0.1397, 0.9703, 0.8846], ["O", 0.8146, 0.6822, 0.2428], ["O", 0.3004, 0.6774, 0.4713], ["Mg", 0.7302, 0.6363, 0.6551], ["Mg", 0.7282, 0.3897, 0.6256], ["O", 0.5042, 0.5434, 0.2374], ["O", 0.101, 0.1591, 0.4905], ["Mg", 0.7738, 0.2589, 0.8291], ["Sc", 0.7955, 0.1958, 0.37], ["O", 0.4192, 0.2527, 0.8077], ["Mg", 0.9194, 0.6629, 0.5609], ["Mg", 0.5018, 0.7006, 0.2805], ["O", 0.6372, 0.7158, 0.621], ["O", 0.5948, 0.7921, 0.7458], ["Sc", 0.2691, 0.8432, 0.2793], ["Mg", 0.386, 0.2909, 0.4459], ["Mg", 0.6539, 0.5217, 0.2695], ["Sc", 0.7407, 0.7484, 0.7765], ["O", 0.7586, 0.4736, 0.5544], ["Mg", 0.462, 0.1609, 0.246], ["O", 0.3524, 0.3948, 0.6197], ["O", 0.9378, 0.2669, 0.7992], ["Mg", 0.6319, 0.9746, 0.7679], ["O", 0.3036, 0.4939, 0.7894], ["O", 0.6254, 0.3473, 0.2397], ["Mg", 0.0004, 0.1916, 0.2942], ["Sc", 0.5318, 0.5724, 0.3752], ["O", 0.1119, 0.0989, 0.8043], ["O", 0.4924, 0.9999, 0.7267], ["O", 0.3141, 0.8568, 0.4031], ["Mg", 0.3363, 0.3933, 0.2659], ["O", 0.3187, 0.3326, 0.8848], ["Sc", 0.7213, 0.8909, 0.6743], ["O", 0.9396, 0.632, 0.4176], ["Mg", 0.8679, 0.5394, 0.8138], ["O", 0.4099, 0.9723, 0.2336], ["O", 0.672, 0.7291, 0.3185], ["Mg", 0.2396, 0.9787, 0.3928], ["O", 0.9094, 0.2915, 0.3115], ["O", 0.9276, 0.7347, 0.8055], ["O", 0.7962, 0.0715, 0.7217], ["O", 0.8807, 0.8048, 0.5219], ["O", 0.5321, 0.2163, 0.61], ["O", 0.6241, 0.0733, 0.4223], ["O", 0.9021, 0.6552, 0.6351], ["O", 0.2, 0.9421, 0.319], ["Sc", 0.4631, 0.1454, 0.5409], ["O", 0.8174, 0.7825, 0.7071], ["O", 0.8368, 0.9328, 0.8088], ["Sc", 0.7419, 0.5014, 0.3993], ["O", 0.3138, 0.6206, 0.6809], ["O", 0.8595, 0.2036, 0.5404], ["O", 0.5972, 0.5421, 0.7864], ["Mg", 0.5971, 0.2266, 0.4362], ["O", 0.369, 0.6891, 0.5721], ["Sc", 0.2291, 0.2633, 0.5562], ["Mg", 0.0276, 0.2905, 0.4976], ["Mg", 0.1191, 0.7715, 0.7903], ["Mg", 0.1566, 0.0816, 0.3012], ["H", 0.0925, 0.6214, 0.2261], ["H", 0.8794, 0.6814, 0.2194], ["H", 0.7063, 0.3411, 0.2404], ["H", 0.5223, 0.5585, 0.201], ["H", 0.0774, 0.5737, 0.8537], ["H", 0.8099, 0.4205, 0.9088], ["H", 0.2725, 0.3586, 0.9088], ["H", 0.1389, 0.9403, 0.9192]]}, "structure_after_r2scan": {"lattice_angstrom": [[11.424, 0.0, 0.0], [-5.712, 9.894, 0.0], [0.0, 0.0, 25.92]], "sites_fractional": [["W", 0.116, 0.6774, 0.0667], ["Se", 0.7824, 0.3431, 0.0036], ["Se", 0.7834, 0.345, 0.1322], ["W", 0.2813, 0.01, 0.0685], ["Se", 0.9493, 0.6792, 0.0027], ["Se", 0.9507, 0.6769, 0.1315], ["W", 0.1151, 0.178, 0.0701], ["Se", 0.7826, 0.8453, 0.0042], ["Se", 0.7831, 0.8448, 0.1328], ["W", 0.2828, 0.5122, 0.0687], ["Se", 0.9498, 0.1769, 0.0043], ["Se", 0.948, 0.1784, 0.134], ["W", 0.4492, 0.8456, 0.0683], ["Se", 0.1163, 0.5096, 0.0032], ["Se", 0.1152, 0.5118, 0.1323], ["W", 0.4491, 0.3447, 0.0682], ["Se", 0.1152, 0.0132, 0.0053], ["Se", 0.1155, 0.0099, 0.1339], ["W", 0.6159, 0.6782, 0.0683], ["Se", 0.2807, 0.344, 0.0055], ["Se", 0.2837, 0.346, 0.1337], ["W", 0.7823, 0.0118, 0.0689], ["Se", 0.4492, 0.6782, 0.0039], ["Se", 0.4491, 0.6801, 0.1328], ["W", 0.6157, 0.1775, 0.0682], ["Se", 0.2833, 0.8457, 0.003], ["Se", 0.2801, 0.842, 0.1321], ["W", 0.7835, 0.5111, 0.0672], ["Se", 0.4481, 0.1774, 0.0038], ["Se", 0.4481, 0.1771, 0.1322], ["W", 0.9493, 0.8446, 0.0685], ["Se", 0.6151, 0.5111, 0.0033], ["Se", 0.6186, 0.5107, 0.1312], ["W", 0.9493, 0.3438, 0.0681], ["Se", 0.6165, 0.0115, 0.0038], ["Se", 0.6152, 0.0117, 0.1332], ["O", 0.8275, 0.4152, 0.8717], ["O", 0.6381, 0.4456, 0.6745], ["Mg", 0.7625, 0.8477, 0.5682], ["Mg", 0.4794, 0.2541, 0.3372], ["Sc", 0.4677, 0.0943, 0.787], ["O", 0.6319, 0.8603, 0.2349], ["Mg", 0.4563, 0.8247, 0.5197], ["Mg", 0.4566, 0.3047, 0.6481], ["Mg", 0.4259, 0.4285, 0.823], ["Mg", 0.8285, 0.3548, 0.5253], ["Mg", 0.8615, 0.2819, 0.7213], ["O", 0.6006, 0.3952, 0.447], ["O", 0.3895, 0.5461, 0.3262], ["Mg", 0.4694, 0.5841, 0.5888], ["O", 0.4163, 0.8142, 0.3141], ["O", 0.7616, 0.3654, 0.7678], ["O", 0.4343, 0.2059, 0.7139], ["O", 0.1628, 0.3666, 0.2763], ["O", 0.272, 0.9598, 0.783], ["Sc", 0.332, 0.6885, 0.3911], ["Sc", 0.966, 0.1146, 0.7711], ["Mg", 0.6064, 0.4606, 0.5163], ["O", 0.6183, 0.0856, 0.8218], ["Mg", 0.995, 0.4906, 0.4218], ["O", 0.1887, 0.0482, 0.5777], ["O", 0.1281, 0.6428, 0.261], ["O", 0.8631, 0.9214, 0.4194], ["Mg", 0.1224, 0.4364, 0.7837], ["Sc", 0.9185, 0.7849, 0.4416], ["Mg", 0.2244, 0.8138, 0.4754], ["O", 0.1237, 0.9161, 0.4528], ["O", 0.7732, 0.2412, 0.6517], ["Mg", 0.2241, 0.3887, 0.3622], ["O", 0.3659, 0.4364, 0.4185], ["O", 0.5415, 0.5914, 0.5167], ["O", 0.1282, 0.731, 0.7185], ["O", 0.691, 0.0073, 0.3333], ["Mg", 0.0734, 0.9826, 0.5161], ["O", 0.3559, 0.9148, 0.6379], ["O", 0.415, 0.2818, 0.5216], ["O", 0.008, 0.4547, 0.4942], ["O", 0.0873, 0.232, 0.6088], ["Mg", 0.4231, 0.6306, 0.742], ["O", 0.7161, 0.6547, 0.422], ["O", 0.7919, 0.3526, 0.4021], ["O", 0.1034, 0.4893, 0.6133], ["O", 0.6077, 0.4544, 0.3384], ["Mg", 0.3677, 0.5372, 0.4808], ["O", 0.8757, 0.9817, 0.6218], ["O", 0.126, 0.203, 0.7106], ["Mg", 0.0168, 0.105, 0.421], ["Mg", 0.4149, 0.7789, 0.6374], ["O", 0.1181, 0.1844, 0.3573], ["Sc", 0.7922, 0.8541, 0.26], ["Mg", 0.2856, 0.9146, 0.7058], ["O", 0.5382, 0.1248, 0.3127], ["O", 0.6583, 0.893, 0.5135], ["Sc", 0.2353, 0.1276, 0.7419], ["O", 0.148, 0.5184, 0.3742], ["Mg", 0.2355, 0.8966, 0.5825], ["O", 0.3499, 0.2311, 0.2798], ["O", 0.9083, 0.1938, 0.434], ["Sc", 0.5043, 0.985, 0.3663], ["Sc", 0.5983, 0.3816, 0.7487], ["Sc", 0.1705, 0.5701, 0.5458], ["Mg", 0.9996, 0.7851, 0.6923], ["O", 0.2223, 0.4181, 0.525], ["O", 0.081, 0.5813, 0.8172], ["O", 0.6449, 0.1995, 0.5074], ["O", 0.4129, 0.1574, 0.4036], ["Mg", 0.0789, 0.47, 0.3], ["O", 0.1443, 0.9761, 0.6902], ["Sc", 0.7418, 0.0846, 0.4858], ["O", 0.9709, 0.019, 0.2699], ["Mg", 0.7122, 0.8714, 0.3722], ["Mg", 0.1239, 0.5886, 0.6778], ["Mg", 0.8858, 0.1666, 0.6119], ["Sc", 0.1804, 0.3876, 0.6585], ["Sc", 0.5645, 0.0735, 0.6567], ["Mg", 0.6549, 0.7478, 0.47], ["Mg", 0.2678, 0.1541, 0.8575], ["Mg", 0.0743, 0.0651, 0.641], ["O", 0.119, 0.729, 0.5422], ["O", 0.6047, 0.9326, 0.6365], ["O", 0.0556, 0.4139, 0.7126], ["O", 0.3759, 0.9467, 0.5234], ["O", 0.5339, 0.7426, 0.4095], ["Mg", 0.5769, 0.9807, 0.2667], ["Mg", 0.0038, 0.9174, 0.8361], ["O", 0.1511, 0.9714, 0.8865], ["O", 0.8107, 0.6855, 0.2401], ["O", 0.3065, 0.6772, 0.4711], ["Mg", 0.7412, 0.6345, 0.6551], ["Mg", 0.7292, 0.3789, 0.6257], ["O", 0.505, 0.5477, 0.2375], ["O", 0.1056, 0.1578, 0.491], ["Mg", 0.7835, 0.2557, 0.8297], ["Sc", 0.8029, 0.1976, 0.3699], ["O", 0.4301, 0.2506, 0.809], ["Mg", 0.9267, 0.6624, 0.561], ["Mg", 0.5028, 0.7052, 0.2812], ["O", 0.6455, 0.7126, 0.6218], ["O", 0.6033, 0.7888, 0.7477], ["Sc", 0.2721, 0.8455, 0.2795], ["Mg", 0.3959, 0.2938, 0.4459], ["Mg", 0.6546, 0.5192, 0.2664], ["Sc", 0.7498, 0.7461, 0.7782], ["O", 0.7642, 0.4713, 0.5559], ["Mg", 0.4598, 0.1599, 0.2455], ["O", 0.3605, 0.3931, 0.62], ["O", 0.9479, 0.2645, 0.8009], ["Mg", 0.6393, 0.9721, 0.7689], ["O", 0.3143, 0.4897, 0.7895], ["O", 0.6266, 0.3447, 0.2366], ["Mg", 0.0045, 0.1963, 0.2926], ["Sc", 0.5388, 0.576, 0.3746], ["O", 0.1231, 0.0994, 0.8061], ["O", 0.501, 0.9997, 0.728], ["O", 0.3201, 0.8583, 0.4027], ["Mg", 0.3394, 0.398, 0.2675], ["O", 0.3324, 0.3335, 0.8866], ["Sc", 0.7286, 0.8869, 0.6758], ["O", 0.9446, 0.6327, 0.4161], ["Mg", 0.8759, 0.5359, 0.8125], ["O", 0.4077, 0.9717, 0.2308], ["O", 0.6729, 0.7354, 0.3186], ["Mg", 0.2451, 0.9797, 0.3931], ["O", 0.9117, 0.2947, 0.3102], ["O", 0.9379, 0.7323, 0.8061], ["O", 0.8042, 0.0676, 0.7235], ["O", 0.8849, 0.8024, 0.5211], ["O", 0.5368, 0.2118, 0.6108], ["O", 0.6317, 0.0753, 0.4219], ["O", 0.9167, 0.664, 0.6348], ["O", 0.2041, 0.9456, 0.3191], ["Sc", 0.4688, 0.1438, 0.5413], ["O", 0.8244, 0.779, 0.7085], ["O", 0.8488, 0.9303, 0.8104], ["Sc", 0.7485, 0.5035, 0.3974], ["O", 0.3213, 0.6163, 0.6815], ["O", 0.8657, 0.2021, 0.5406], ["O", 0.6108, 0.5386, 0.7884], ["Mg", 0.6064, 0.2301, 0.4367], ["O", 0.3761, 0.6866, 0.5721], ["Sc", 0.236, 0.2625, 0.5564], ["Mg", 0.0344, 0.2909, 0.4979], ["Mg", 0.1286, 0.7674, 0.791], ["Mg", 0.1584, 0.0837, 0.3014], ["H", 0.119, 0.6208, 0.2248], ["H", 0.8952, 0.6927, 0.2304], ["H", 0.7033, 0.3342, 0.2449], ["H", 0.5214, 0.5679, 0.2014], ["H", 0.0802, 0.5651, 0.8538], ["H", 0.8089, 0.4213, 0.9073], ["H", 0.2769, 0.36, 0.9051], ["H", 0.1598, 0.9266, 0.9162]]}, "definitions": "The barrier for holes is the channel's valence edge less the insulator's, and that for electrons is the insulator's conduction edge less the channel's. By our own rule, the glass's valence edge passes over one filled level for every 20 anions, which in oxides usually puts it 0.2 to 0.7 eV under the highest, and with nitrogen can put it further. Its conduction edge passes over up to as many empty levels that are spread over fewer than ten atoms.", "run_times": ["r²SCAN and HSE06 on the channel in our DFT code, 2 runs (3 to 12 atoms): 24 to 45 s each on 16 vCPUs (AMD EPYC, Intel Xeon).", "melt, quench and vibrations of the glass with PET-MAD, 6 runs (129 atoms): 1,053 to 1,224 s each on 4 vCPUs (Intel Xeon).", "r²SCAN relaxation of the glass in our DFT code, 6 runs (129 atoms): 95 to 346 s each on 16 vCPUs (AMD EPYC, Intel Xeon).", "levels of the glass in our DFT code, once with HSE06 and twice with dielectric-dependent PBE0, 6 runs (129 atoms): 349 to 527 s each on 16 vCPUs (AMD EPYC).", "melt and quench of the film with PET-MAD, 16 runs (156 atoms): 1,357 to 3,594 s each on 4 vCPUs (AMD EPYC, Intel Xeon).", "relaxation of the sheet on the film with PET-MAD and D3, 16 runs (192 atoms): 542 to 952 s each on 4 vCPUs (AMD EPYC).", "r²SCAN+rVV10 relaxation of the stack in our DFT code, 16 runs (192 atoms): 79 to 324 s each on 16 vCPUs (AMD EPYC, Intel Xeon)."]}